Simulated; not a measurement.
{"formula": "Hg4CdF10", "space_group": "I4/m", "property": "spin–orbit splittings at the band edges", "method": {"name": "r²SCAN with spin–orbit coupling", "program": "dft", "known_error": "In our tests on 11 semiconductors with no atom heavier than tellurium, r²SCAN's split-off energies were typically 5% under the measured ones (in Carrier and Wei, arXiv:cond-mat/0403409), while its gaps are usually too narrow, and its spin splittings have had only one test against measurement (Sakano et al., arXiv:1205.3005)."}, "notes": ["The bands, and so the gap, were made self-consistent with spin–orbit coupling, with no atom moved.", "The crystal has an inversion, which with time reversal keeps every level twofold, so no band's spins are split.", "The remaining notes are on the crystal's structure and ground state.", "The gap of a halide in r²SCAN is typically 25 to 35% too narrow, by our tests.", "With spin–orbit coupling a gap in r²SCAN is usually too narrow, so it needn't be nearer the real one than the gap without."], "structure": {"cell": {"a": 8.721, "c": 5.517}, "sites": [["Hg", "8h", 0.2011, 0.3996, 0], ["Cd", "2a", 0, 0, 0], ["F", "4d", 0, 0.5, 0.25], ["F", "16i", 0.0986, 0.1962, 0.2455]], "relaxed_in": "r²SCAN", "starting_structure": "a calculated one from the Alexandria database"}, "values": {"r²SCAN_gap_without_the_coupling_eV": 1.81, "r²SCAN_gap_with_the_coupling_eV": 1.46, "valence_top_at": "Γ", "conduction_bottom_at": "Γ", "valence_spin_splitting_meV": 0, "valence_spin_splitting_coefficient_α_eV_Å": 0, "conduction_spin_splitting_meV": 0, "conduction_spin_splitting_coefficient_α_eV_Å": 0}, "ground_state": {"method": "r²SCAN", "program": "dft", "energy_above_hull_meV_per_atom": 1, "magnetic_order": "none"}, "notes_on_the_results": {"notes": ["Without the coupling, the valence edge at Γ has three levels within 88 meV. With it, the second pair of levels there lies 336 meV lower than the first, and the third 352 meV lower. The closest fit to one threefold level has a split-off energy of 338 meV, with the reverse of the coupling's sign in p orbitals. That doesn't count as a value, since without the coupling another level lies only 12 meV beyond them, and may be among those pairs.", "Without the coupling, the conduction edge isn't a threefold level that lies clear of the other bands, so it gets no split-off energy."]}, "run_times": {"this_property": ["r²SCAN+SOC single point with band energies (15 atoms, 45 k-points, with a search for the band edges over many further k-points): 22 s on 16 vCPUs (Intel Xeon)."]}}